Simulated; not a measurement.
{"formula": "SrZrO3", "space_group": "Imma", "property": "electric field gradients and quadrupole couplings", "method": {"name": "r²SCAN", "program": "dft", "known_error": "In our tests on 74 crystals, 83 quadrupole couplings of various elements lay typically 10% from the measured ones, and within 25% four times in five, though small ones can be far off."}, "notes": ["The gradients are for atoms at rest. Vzz is the tensor's principal value of largest size. A coupling is the size of eQVzz/h, for the isotope's tabulated quadrupole moment Q (Stone, IAEA, INDC(NDS)-0833, 2021). A site's number counts its element's sites in the structure's order.", "The remaining notes are on the crystal's structure and ground state.", "The gap in r²SCAN is typically 20 to 30% too narrow, by our tests."], "structure": {"cell": {"a": 5.825, "b": 8.181, "c": 5.843}, "sites": [["Sr", "4e", 0, 0.25, 0.4895], ["Zr", "4a", 0, 0, 0], ["O", "4e", 0, 0.25, 0.9179], ["O", "8g", 0.25, 0.0451, 0.25]], "relaxed_in": "r²SCAN", "starting_structure": "a calculated one from the Materials Project"}, "values": {"sites": {"Sr": {"Vzz_1e21_V_per_m2": -4.84, "asymmetry": 0.48, "isotope": "87Sr", "quadrupole_coupling_size_MHz": 35.7, "highest_NQR_line_MHz": 5.84}, "Zr": {"Vzz_1e21_V_per_m2": -1.89, "asymmetry": 0.56, "isotope": "91Zr", "quadrupole_coupling_size_MHz": 8.04, "highest_NQR_line_MHz": 2.29}, "O1": {"Vzz_1e21_V_per_m2": 1.38, "asymmetry": 0.2, "Vzz_axis": "along a", "isotope": "17O", "quadrupole_coupling_size_MHz": 0.853, "highest_NQR_line_MHz": 0.254}, "O2": {"Vzz_1e21_V_per_m2": -1.2, "asymmetry": 0.59, "Vzz_axis": "at 13° to its shortest bond (to Zr)", "isotope": "17O", "quadrupole_coupling_size_MHz": 0.742, "highest_NQR_line_MHz": 0.21}}}, "measured": ["Measured on SrZrO3 (Pnma): field gradient asymmetry 0.62 (for Sr, by nuclear magnetic resonance).", "Measured on SrZrO3 (Pnma): quadrupole coupling 31.2 MHz (for Sr, for ⁸⁷Sr, by nuclear magnetic resonance)."], "ground_state": {"method": "r²SCAN", "program": "dft", "energy_above_hull_meV_per_atom": 0, "magnetic_order": "none"}, "notes_on_the_results": {"notes": ["By Löwdin's projections, O1's p orbital along the axis of Vzz holds 1.67 electrons, and the two across it 1.67 each on average; O2's p orbital along the axis of Vzz holds 1.66 electrons, and the two across it 1.67 each on average. These counts move charge from anions to cations, so they compare only between sites with like neighbours, and to about 0.03 electron. In our tests an imbalance of under 0.2 electron followed the gradient poorly."]}, "run_times": {"this_property": ["r²SCAN single point with electric field gradients (10 atoms, 300 k-points): 11 s on 4 vCPUs (AMD EPYC).", "r²SCAN single point (10 atoms, 300 k-points): 14 s on 4 vCPUs (AMD EPYC).", "Together these used 1.7 vCPU-minutes."]}}